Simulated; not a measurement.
{"series": "The resistance of grain boundaries in Re (hcp): symmetric tilt about [0001]", "what_changes": "the tilt angle, which is 0° on (11-20). A member keeps its usual name, which may be another description of the same boundary.", "about": "These values are gathered from the members' own records, and the series may have further members that aren't given here. A pair of members is compared in the methods that have both. The methods disagree on it if two put it in opposite orders, each by more than any stated margin, and it's otherwise too close to tell if one is within that margin. Signs are counted likewise. A percentage is null where the mean size is within the margin. Agreement between methods doesn't show that they're right.", "quantities": [{"quantity": "the specific resistance at 300 K, in fΩ m²", "methods_and_checks": ["Landauer transmission from plane-wave DFT, in r²SCAN, PBEsol, LAK (the meta-GGA of Lebeda, Aschebrock and Kümmel) and PBEsol+SOC (with spin–orbit coupling), across one flat, ordered boundary that r²SCAN relaxed from potentials' proposals. The resistance leaves out the perfect crystals' ballistic one. This method missed its lab check. As a share of what measured polycrystals show for each boundary crossed, which is itself uncertain by up to twofold, the median resistance of clean coincidence boundaries was about 90% in Al, 20% in Cu and 20% in Ni. Against less certain measurements it was about 50% in Au and 80% in Mo. Aluminium's coherent twin resisted 9 times as much as in its one measurement, in each of two programs. Earlier studies by this method missed too, as real boundaries in bulk metals resisted more than the calculated ones."], "members": [{"member": "Σ7 (21-30)[0001] symmetric tilt boundary, at 21.8°", "r²SCAN": 1.07, "PBEsol": 1.0, "LAK": 1.28, "PBEsol+SOC": 1.23}, {"member": "Σ13 (31-40)[0001] symmetric tilt boundary, at 32.2°", "r²SCAN": 1.75, "PBEsol": 1.61, "LAK": 2.11, "PBEsol+SOC": 1.85}], "agreement": {"margin": 0.02, "all methods": {"on_each_member's_sign": {"agree": 2, "disagree": 0}, "on_each_pair's_order": {"agree": 1, "disagree": 0}}, "PBEsol against r²SCAN": {"on_each_member's_sign": {"agree": 2, "disagree": 0}, "on_each_pair's_order": {"agree": 1, "disagree": 0}, "mean_difference": -0.105, "mean_absolute_difference_as_percent_of_the_mean_size": 7.4, "mean_absolute_difference_in_changes_between_members_as_percent_of_their_mean_size": 10.3}, "LAK against r²SCAN": {"on_each_member's_sign": {"agree": 2, "disagree": 0}, "on_each_pair's_order": {"agree": 1, "disagree": 0}, "mean_difference": 0.285, "mean_absolute_difference_as_percent_of_the_mean_size": 20.2, "mean_absolute_difference_in_changes_between_members_as_percent_of_their_mean_size": 22.1}, "PBEsol+SOC against r²SCAN": {"on_each_member's_sign": {"agree": 2, "disagree": 0}, "on_each_pair's_order": {"agree": 1, "disagree": 0}, "mean_difference": 0.13, "mean_absolute_difference_as_percent_of_the_mean_size": 9.2, "mean_absolute_difference_in_changes_between_members_as_percent_of_their_mean_size": 8.8}}}]}